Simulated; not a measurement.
{"formula": "ScIrBi", "space_group": "F-43m", "property": "relaxed structure and formation energy", "method": {"name": "r²SCAN", "program": "dft", "known_error": "On compounds other than oxides and halides in our tests, it missed measured formation enthalpies by 0.06 eV per atom and volumes by 1.6% on average. Its competing phases and elements may have used any of our builds. Put on one zero, their energies agreed within 0.13 meV per atom in nine of ten, but about one magnetic run in fifty ended in another state."}, "notes": ["A learned potential took the relaxation's first steps, and DFT finished it. No distortion of lower symmetry was looked for, except any that an order of spins or orbitals brings, so the crystal may be unstable against one.", "The values with spin–orbit coupling rest on a further run, with no atom moved. All the others leave it out. In our tests on four compounds of Pb, formation energies lay 0.12 eV per atom below measured enthalpies on average without the coupling, and 0.03 below with it.", "The hull is built from a list of measured and predicted phases of these elements, in the same method. Most of those were relaxed by a learned potential and then loosely by DFT, which in a few left the potential's cell as it was.", "In our tests the cohesive energies of 22 transition metals missed by 0.4 eV per atom on average, and a compound carries its elements' errors in proportion.", "Without spin–orbit coupling, which lowers free atoms of Tl, Pb, Bi and Po, the cohesive energy is too high.", "The states at the Fermi level are averaged over about 0.1 eV.", "The formation energy is relative to hcp Sc (ferromagnetic in r²SCAN, unlike the real metal; the moments lower that metal by about 40 meV per Sc atom), fcc Ir and rhombohedral Bi.", "Our list of phases has no other structure of this formula, so none was compared."], "structure": {"cell": {"a": 6.441}, "sites": [["Sc", "4a", 0, 0, 0], ["Ir", "4c", 0.25, 0.25, 0.25], ["Bi", "4b", 0.5, 0.5, 0.5]], "relaxed_in": "r²SCAN", "before_relaxation": {"source": "a calculated one from the Open Quantum Materials Database", "space_group": "F-43m", "cell": {"a": 6.48}, "sites": [["Sc", "4a", 0, 0, 0], ["Ir", "4c", 0.25, 0.25, 0.25], ["Bi", "4b", 0.5, 0.5, 0.5]]}}, "values": {"formation_energy_eV_per_atom": -0.694, "energy_above_hull_meV_per_atom": 54, "cohesive_energy_eV_per_atom": 5.17, "band_gap_eV": 0.0, "states_at_fermi_level_per_eV_per_atom": 0.8, "unenhanced_sommerfeld_coefficient_mJ_per_K2_per_mol_of_atoms": 1.89, "density_g_per_cm3": 11.09, "volume_Å3_per_atom": 22.26, "magnetic_order": "none", "formation_energy_with_spin_orbit_eV_per_atom": -0.631, "band_gap_with_spin_orbit_eV": 0.0, "states_at_fermi_level_with_spin_orbit_per_eV_per_atom": 0.82, "dimensions_of_bonding": 3, "is_polar": false, "nearest_neighbours_Å": {"Ir–Bi": 2.79, "Sc–Ir": 2.79}, "neighbours": {"Sc": "4 Ir at 2.79 Å and 6 Bi at 3.22 Å", "Ir": "4 Sc at 2.79 Å and 4 Bi at 2.79 Å", "Bi": "4 Ir at 2.79 Å and 6 Sc at 3.22 Å"}, "lowest_mixture_of_other_formulas": [{"formula": "ScIr", "space_group": "Pm-3m", "share_of_atoms": 0.667, "formation_energy_eV_per_atom": -1.122, "structure_is_from": "the Materials Project"}, {"formula": "Bi", "share_of_atoms": 0.333}], "energy_above_that_mixture_meV_per_atom": 54}, "notes_on_the_results": {"notes": ["No lower state came from starting with parallel or opposed spins."]}, "run_times": {"relaxation_and_ground_state": ["The learned potential PET-MAD, first guess at the structure, which DFT may not use (3 atoms): 13 s on 4 vCPUs (Intel Xeon).", "r²SCAN single point, 11 runs: from 6 s (3 atoms, 8×8×8 k-mesh, light settings) to 20 s (6 atoms, 256 k-points, spin-polarised, light settings) on 4 vCPUs, summing to 2.0 min.", "r²SCAN relaxation, 2 runs (3 atoms, 4 steps): 9 s (8×8×8 k-mesh) and 20 s (15×15×15 k-mesh) on 4 vCPUs (Intel Xeon).", "r²SCAN single point with band energies (3 atoms, 9×9×9 k-mesh, bands at 132 k-points): 14 s on 4 vCPUs (Intel Xeon).", "r²SCAN single point with density of states (3 atoms, 13×13×13 k-mesh): 12 s on 4 vCPUs (AMD EPYC).", "r²SCAN+SOC single point with density of states (3 atoms, 13×13×13 k-mesh): 8 s on 16 vCPUs (AMD EPYC).", "Together these used 15 vCPU-minutes."]}}